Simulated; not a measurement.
{"formula": "MnRh6Pt", "space_group": "P4/mmm", "property": "magnetocrystalline anisotropy and orbital moments", "method": {"name": "r²SCAN with spin–orbit coupling, in the projected form, by second variation, summed by tetrahedra", "program": "dft", "known_error": "On 20 ferromagnetic metals in our tests, given their measured structures and orders, it had the measured easy direction for 16 and the anisotropy constant within a factor of two for 10, but another order can reverse its sign. r²SCAN has no unique form for spins that can tilt. On 60 random magnets with small cells, in the DFT code but with smearing, older PAW data and coarser k-meshes, the spin–orbit part in its multicollinear form, which we trust less, differed from the projected form's by a median of 21%, and had the other sign for 6. In the projected form, second variation came within 10% of self-consistent runs for 56 of the 58 of those that had both."}, "notes": ["With so heavy an element, second variation can be a third off a self-consistent result.", "The anisotropy is for 0 K, and includes the dipolar energy. We haven't tested the orbital moments against measurements.", "An element's sites are numbered as they come in the structure.", "The remaining notes are on the crystal's structure and ground state.", "r²SCAN can give a metal moments that are too large, or that the real one lacks, and can choose the wrong order."], "values": {"anisotropy_constant_MJ_per_m3": -0.92, "anisotropy_energy_meV_per_magnetic_atom": -0.64, "easy_plane_at_right_angles_to": "c", "direction_is_clear_of_the_k_point_error": true, "orbital_moments_μB": {"spins along c": {"Mn": 0.017, "Rh2": 0.003}, "spins along [110]": {"Mn": 0.016, "Rh2": 0.001}}}, "structure": {"cell": {"a": 5.397, "c": 3.825}, "sites": [["Mn", "1a", 0, 0, 0], ["Rh", "2f", 0, 0.5, 0], ["Rh", "4k", 0.2476, 0.2476, 0.5], ["Pt", "1c", 0.5, 0.5, 0]], "relaxed_in": "r²SCAN", "starting_structure": "a calculated one from the Alexandria database"}, "ground_state": {"method": "r²SCAN", "program": "dft", "energy_above_hull_meV_per_atom": 76, "magnetic_order": "antiferromagnetic"}, "notes_on_the_results": {"notes": ["In the calculated order, spins are parallel out to 3.82 Å, and opposed in all of the Mn–Mn pairs at 5.40 Å and in all at 6.61 Å. The real crystal's pattern can be another.", "Spin–orbit coupling is added to the collinear state by second variation. In r²SCAN the spin moments within atomic spheres are Mn ±3.74, Rh2 ±0.03 μB.", "The spins lie in the plane at right angles to c. Along c they cost 0.64 meV per magnetic atom more, so K = −0.92 MJ/m³, to within about 0.12 from the k-points and how they are summed.", "In meV per magnetic atom, the energy along [110] less that along c is made of −0.79 from spin–orbit coupling in second variation with smearing, +0.11 from removing the smearing and +0.05 from the dipolar fields between the atoms (without a sample's shape). Half the change in each element's spin–orbit energy is Mn −0.15, Rh +0.70, Pt −1.19. That splits what two elements cause together equally between them, and would add up to the first part if second order were exact.", "Orbital moments are means over a site's atoms, projected on orthogonalised (Löwdin) atomic orbitals, in second variation, and positive where parallel to the atom's spin.", "The dipolar part is summed over the spin density of the run without spin–orbit coupling. It leaves out each atom's field on itself, taking an atom to be all the points that lie nearest to it.", "In its projected form, r²SCAN sees the spin density only along the direction that is being tested, so a tilt of the spins away from that direction has no exchange field.", "The finest k-mesh has 6,750 points. The directions' energies are summed on it by tetrahedra, which have no smearing but converge more slowly with the k-mesh. The density, the spin and orbital moments and the elements' shares have a Gaussian smearing of 0.1 eV. The PAW data and the cutoff, of 627 eV, are the defaults of the DFT code."]}, "run_times": {"this_property": ["r²SCAN single point (16 atoms, 250 k-points, spin-polarised): 59 s on 8 vCPUs (Intel Xeon).", "NumPy and SciPy, dipolar sum over the spin density: 10 s on 8 vCPUs (Intel Xeon).", "r²SCAN single point with force-theorem magnetic anisotropy, continued from the converged state, 2 runs (16 atoms, 250 k-points, spin-polarised): 9.6 min (2,000-point k-mesh for the non-self-consistent bands) and 17 min (6,750-point k-mesh for the non-self-consistent bands) on 8 vCPUs (Intel Xeon).", "Together these used 3.7 vCPU-hours."]}}